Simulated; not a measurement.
{"formula": "MgRh2Sb", "space_group": "I4/mmm", "property": "plasma frequency and Fermi velocity", "method": {"name": "r²SCAN", "program": "The DFT code and BoltzTraP2 26.3.1", "known_error": "In our tests on 28 metals, its plasma frequencies missed the measured ones by 13% in the median and were mostly too high, most of all in the magnets Fe and FeSn, at 1.7 and 2.6 times the measured."}, "notes": ["BoltzTraP2 interpolated the bands from 301 irreducible k-points. The sums over the Fermi surface are at 300 K, without spin–orbit coupling. The plasma frequency is Drude's, unscreened. All electrons are taken to have one mean free path λ, which isn't calculated. Correlations that make electrons heavier are left out."], "values": {"plasma_frequency_eV": 5.46, "rms_fermi_velocity_1e5_m_per_s": 7.28, "resistivity_times_mean_free_path_1e-16_ohm_m2": 13.3, "lowest_plasma_frequency_eV": 3.88, "highest_plasma_frequency_eV": 7.69, "resistivity_times_mean_free_path_along_best_axis_1e-16_ohm_m2": 7.01, "resistivity_times_mean_free_path_along_worst_axis_1e-16_ohm_m2": 24.3}, "structure": {"cell": {"a": 4.238, "c": 6.968}, "sites": [["Mg", "2a", 0, 0, 0], ["Rh", "4d", 0, 0.5, 0.25], ["Sb", "2b", 0, 0, 0.5]], "relaxed_in": "r²SCAN", "starting_structure": "a calculated one from the Alexandria database"}, "ground_state": {"method": "r²SCAN", "program": "dft", "energy_above_hull_meV_per_atom": 45, "magnetic_order": "none"}, "notes_on_the_results": {"notes": ["The plasma frequency is 3.88 eV in the ab plane and 7.69 along c, with a root mean square of 5.46. On their own k-mesh, these sums have 0.34 states per eV and atom at the Fermi level.", "The resistivity times λ is 24.3 × 10⁻¹⁶ Ω m² in the ab plane and 7.01 along c, with a harmonic mean of 13.3."]}, "run_times": {"this_property": ["r²SCAN single point with band energies, 3 runs (4 atoms, 9×9×9 k-mesh): from 9 s (bands at 114 k-points) to 12 s (bands at 301 k-points) on 4 vCPUs (Intel Xeon), summing to 30 s.", "BoltzTraP2, band interpolation and Boltzmann transport, 2 runs (4 atoms, 4 bands): 7 s (114 irreducible k-points) and 7 s (301 irreducible k-points) on 4 vCPUs (AMD EPYC).", "Together these used 2.9 vCPU-minutes."]}}